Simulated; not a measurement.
{"formula": "Sc4PdC2", "space_group": "Cmcm", "property": "plasma frequency and Fermi velocity", "method": {"name": "r²SCAN", "program": "The DFT code and BoltzTraP2 26.3.1", "known_error": "In our tests on 28 metals, its plasma frequencies missed the measured ones by 13% in the median and were mostly too high, most of all in the magnets Fe and FeSn, at 1.7 and 2.6 times the measured."}, "notes": ["BoltzTraP2 interpolated the bands from 420 irreducible k-points. The sums over the Fermi surface are at 300 K, without spin–orbit coupling. The plasma frequency is Drude's, unscreened. All electrons are taken to have one mean free path λ, which isn't calculated. Correlations that make electrons heavier are left out.", "These are the figures of the magnetic order that is given, and can change much with that order."], "caution": "The crystal's structure or ground state is in some doubt; see the notes after the results.", "structure": {"cell": {"a": 3.412, "b": 11.204, "c": 11.858}, "sites": [["Sc", "4a", 0, 0, 0], ["Sc", "4c", 0, 0.4305, 0.25], ["Sc", "8f", 0, 0.2627, 0.6038], ["Pd", "4c", 0, 0.1155, 0.25], ["C", "8f", 0, 0.3658, 0.0631]], "relaxed_in": "r²SCAN", "starting_structure": "a calculated one from the Alexandria database"}, "values": {"plasma_frequency_eV": 2.46, "rms_fermi_velocity_1e5_m_per_s": 2.41, "resistivity_times_mean_free_path_1e-16_ohm_m2": 24.3, "lowest_plasma_frequency_eV": 1.64, "highest_plasma_frequency_eV": 3.54, "resistivity_times_mean_free_path_along_best_axis_1e-16_ohm_m2": 15.3, "resistivity_times_mean_free_path_along_worst_axis_1e-16_ohm_m2": 38.3, "spin_polarisation_of_current_percent": -17}, "ground_state": {"method": "r²SCAN", "program": "dft", "energy_above_hull_meV_per_atom": 75, "magnetic_order": "ferromagnetic", "kind_of_order_is_decided_in_this_method": false}, "notes_on_the_results": {"notes": ["The plasma frequency is 3.54 eV along a, 1.73 along c and 1.64 along b, with a root mean square of 2.46.", "The resistivity times λ is 15.3 × 10⁻¹⁶ Ω m² along a, 31.1 along c and 38.3 along b, with a harmonic mean of 24.3.", "The mean plasma frequency is 1.58 eV for the majority spin and 1.88 eV for the minority spin, which add in squares. In these sums the two spins have 0.50 and 0.15 states per eV and atom, with root-mean-square velocities of 1.77 and 3.79 × 10⁵ m/s. With one relaxation time, the current's spin polarisation is 17%, in favour of the minority spin.", "The remaining notes are on the crystal's structure and ground state.", "The magnetic order is undecided, since the lowest states are too close to rank with confidence. DFT often gives a metal weak moments that the real one lacks, so this one's may not be real."]}, "run_times": {"this_property": ["r²SCAN single point with band energies, 5 runs (14 atoms, 600 k-points, spin-polarised): from 30 s (bands at 68 k-points) to 59 s (bands at 320 k-points) on 16 vCPUs (AMD EPYC), summing to 3.6 min.", "BoltzTraP2, band interpolation and Boltzmann transport, 3 runs (14 atoms, 15 bands): from 5 s (68 irreducible k-points) to 5 s (420 irreducible k-points) on 4 vCPUs (AMD EPYC), summing to 15 s.", "Together these used 58 vCPU-minutes."]}}